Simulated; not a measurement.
{"formula": "Sr2RhAgC", "space_group": "P4/mmm", "property": "optical response and colour of a metal", "method": {"name": "r²SCAN", "program": "dft", "known_error": "In our tests on 21 metals, its reflectance near 633 nm missed the measured one by 4 percentage points in the median, but by 19 to 28 in copper, TiN and AuAl₂, and in an earlier test by 38 in VN."}, "notes": ["The spectrum is that of independent particles, without local fields or spin–orbit coupling. The free electrons' damping isn't calculated, but taken as 0.1 eV. The transitions between bands are smeared by 0.1 eV, and their lifetimes, which would smooth peaks and dips, are left out.", "A reflectance is a flat surface's at normal incidence, and the colour is that of its mirror reflection in daylight. They and ε are means over polarisations. The film is free-standing and has that mean ε, and the sunlight is AM1.5G. The sphere is far smaller than the wavelength, and a value for a range is a mean over photon energy. The dip is the lowest clear local minimum from 390 to 750 nm, and its place is only rough.", "r²SCAN puts the filled d bands of Ag too high, so any transitions from them begin too low, in a true metal by some tenths of an eV.", "The lowest plasmon is taken as the first energy at which ε₁ rises through zero with an ε₂ under 2, or under 5 if that zero is sharp. The strongest peak of energy loss can lie far higher. Over 8 eV ε₁ often grazes zero, so the plasmon can be many eV wide, and another zero could have counted. Its energy hasn't been tested against measurement."], "structure": {"cell": {"a": 5.51, "c": 3.854}, "sites": [["Sr", "2e", 0, 0.5, 0.5], ["Rh", "1a", 0, 0, 0], ["Ag", "1c", 0.5, 0.5, 0], ["C", "1b", 0, 0, 0.5]], "relaxed_in": "r²SCAN", "starting_structure": "a calculated one from the Alexandria database"}, "values": {"unscreened_plasma_energy_of_free_electrons_eV": 4.2, "least_unscreened_plasma_energy_over_polarisations_eV": 2.11, "polarisation_of_plasmon_and_onset": "along c", "lowest_plasmon_eV": 9.4, "interband_onset_eV": 0.67, "reflectance_percent": {"450 nm": 45, "550 nm": 49, "633 nm": 52, "650 nm": 51}, "permittivity_at_633_nm": {"ε1": -1.9, "ε2": 15}, "dip_in_reflectance": {"wavelength_nm": 470, "reflectance_percent": 44}, "interband_ε2": {"0.5 eV": 5.9, "0.75 eV": 7.8, "1 eV": 9.4, "1.25 eV": 13, "1.5 eV": 14, "2 eV": 14, "3 eV": 7.3, "5 eV": 3.1}, "plasmonic_quality_−ε1/ε2_at_633_nm": 0.13, "colour_CIELAB": {"L*": 75, "a*": 1, "b*": 4, "C*": 4}, "sunlight_absorbed_by_an_opaque_piece_percent": 49, "daylight_through_a_10_nm_film_percent": 37, "width_of_hyperbolic_range_eV": 0.0, "absorption_of_a_small_sphere_in_water_um2_per_um3": {"400 to 700 nm": 25, "700 to 1350 nm": 6.6}, "mean_interband_ε2_from_800_to_2500_nm": 10}, "ground_state": {"method": "r²SCAN", "program": "dft", "energy_above_hull_meV_per_atom": 81, "magnetic_order": "none"}, "notes_on_the_results": {"notes": ["The free electrons' plasma energy is 4.20 eV (2.1 across c and 6.6 along c). The plasmon is given for light polarised along c, where the crystal conducts best. That polarisation's ε₁ first rises through zero at 4.56 eV, but with an ε₂ of 2.5 that is too damped to count as a plasmon. With such a loss a zero counts only if its width is under a fifth of its energy, and this one's width is 1.84 eV. The lowest zero that is sharp, or has little loss, is the plasmon at 9.40 eV.", "Up to 8 eV, the mean ε₂ of the transitions between bands has local peaks of 15 at 1.8 eV, 3.4 at 6.5 eV and 3.3 at 7.4 eV. For light polarised along c, the ε₂ of the transitions between bands first reaches 1 at 0.67 eV. A clear window, in which it stays under 1 just above the plasmon, is looked for only where the plasmon lies under 5 eV.", "At 633 nm, depending on the polarisation, it reflects 50% across c and 56% along c, a contrast of 7 points by the unrounded values.", "Between 0.5 and 5 eV, a small sphere of it in water absorbs with its most prominent peak at 3.72 eV, where its cross-section for each volume is 85 μm² per μm³ and ε is −3.0 + 2.5i for the polarisation that absorbs most. The sphere's plasmon needs ε₁ near −3.5 and a small ε₂.", "From 0.52 eV to 1.93 eV, ε₁ is negative for one polarisation and positive for another, and that is the widest of several such stretches. But to count as hyperbolic it has to be larger in size than ε₂ in both, and no such range is 0.05 eV wide. Within that stretch it comes nearest at 1.00 eV, where ε is 12 + 12i across c and −28 + 9.4i along c."]}, "run_times": {"this_property": ["r²SCAN single point with independent-particle optics (5 atoms, 504 k-points, 252-point k-mesh for the optics, 80 bands, k·p interpolation between the k-points): 67 s on 4 vCPUs (Intel Xeon)."]}}